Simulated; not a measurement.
{"material": "amorphous SiO₂/largely crystalline HfO₂ with an oxide layer of Eu, at 3.6×10¹⁴ cations/cm²", "family": "thinner and thicker dipole layers between amorphous silica and largely crystalline hafnia", "design": {"dopant": "Eu", "codopant": null, "share": 50, "cations": 4}, "added_cations_1e14_per_cm2": {"Eu": 3.63}, "method": "Learned potentials made this structure. NEP89 quenched the two films, and PET-MAD relaxed them, and then, with every mass set to 25 u, melted the middle of the stack at 5000 K, held it at 3200 K for 4.5 ps, cooled it to 1400 K in 9 ps and then to 100 K, and relaxed it. r²SCAN in VASP at 420 eV (PAW, Γ point, dipole correction) then relaxed it for up to 12 steps, towards 0.12 eV/Å. Atoms tagged 0 stayed where the potentials put them, and those tagged 2 moved as one body. A threshold shift is the vacuum step of a blank, which is the same stack with a layer of HfO₂, less this stack's. The learned potential is poor for open 4f shells, so it melted Y in place of Eu, and only the DFT relaxation tells the two apart. There Eu is trivalent, with its 4f electrons held in the core, so their levels are left out of the gap. Our DFT code has no PAW file of Eu, Gd or Yb with 4f in the core, so VASP calculated these cells. The undoped ones are our DFT code's. The blank's layer has as many cations as this one. What HSE06 adds to the blank is taken from a blank with eight. No cell was tested for whether bonds still join the silica to the hafnia.", "check_against_measurements": "At this dose the method failed its check. With La, Al and Y, mean shifts from the blank were 0.165 V off, where predicting no shift gives 0.166, though the three came out in the measured order. From the stack with no layer, which wasn't the check's zero, they were 0.05 V off. The measured values were interpolated or scaled from other doses, and the other elements and quantities are unchecked at this one. No measured shift was compared for Eu.", "limits": "There is no silicon channel, gate metal or fixed charge, and the layer was put at the interface by hand. The potentials have no explicit long-range electrostatics. PET-MAD's energies favour large dipoles more than r²SCAN's do, so it probably exaggerates differences between layers. The slab's free faces can set its gap. The melt's height is fixed by an assumed volume for each oxide, which the added thickness mostly repeats.", "note": "This is one small glass. Its step scatters from glass to glass by 0.6 to 1.2 V, depending on the layer, so only the mean of many is a prediction. A state's shares are of its weight inside VASP's PAW spheres, and another division would give other shares.", "zero_of_the_shifts": "The blank only adds HfO₂ to HfO₂, which should shift nothing, yet its vacuum step lies 0.21 ± 0.05 V from that of the stack with no layer, for an unknown cause. So the zero of these shifts is unsure by about that much, and those from the blank were mostly more negative than the measured ones.", "threshold_shift_of_all_cells_V": {"mean": -0.26, "standard_error": 0.078, "cells": 127, "mean_from_the_stack_with_no_layer": -0.049}, "r2SCAN": {"vacuum_step_hafnia_less_silica_eV": -1.701, "slab_gap_eV": 3.793, "highest_filled_state_shares": {"O": 0.96, "Si": 0.01, "Hf": 0.02, "Eu": 0.01}, "lowest_empty_state_shares": {"O": 0.14, "Si": 0.0, "Hf": 0.86, "Eu": 0.0}, "threshold_shift_V": 0.702, "largest_force_left_eV_per_angstrom": 0.105, "dopants": {"Eu": {"effective_coordination_number": 4.71, "oxygen_bond_angstrom": 2.28, "share_of_its_oxygens_on_Si": 0.56, "share_of_its_oxygens_on_Hf": 0.62}}, "Si_O_Si_bridges": 41, "oxygens_on_one_Si": 14, "O_O_bonds": 0}, "structure_from_the_learned_potentials": {"cell_angstrom": [10.5, 10.5, 28.0], "elements": "O O Si O O O O Si Si O O Si O O O Si O O Si Si Si O O Si O O O Si O O Si Si O O O O O Si Si O O O Si Si O O Si O O Si O O O O O O O O O Si O Si Si O O O O Si Si O O Si O Hf O Hf O Hf Hf O O Hf Hf O O O O Hf O O O O O O O Hf O Hf O Hf O Hf O O Hf O O Hf O O O Hf O Hf O O O O O Hf O O O Hf O O O O Hf Hf O Hf Hf Hf O O O Hf O O O O O Hf Eu O Eu O Eu O Eu O O O", "tags": "0111010001010011100100100000110011000100101011101110101000011010111101111122111211212222112221121111121221112222222211111211121212211212222112221111111111", "positions_angstrom": [[2.293, 9.936, 7.203], [6.396, 0.38, 10.819], [3.971, 7.808, 11.573], [2.902, 5.247, 10.869], [10.026, 10.475, 7.408], [0.269, 2.646, 12.028], [7.614, 9.796, 6.099], [3.198, 8.731, 6.608], [0.568, 2.601, 8.676], [2.981, 1.047, 13.025], [9.346, 1.275, 5.311], [4.046, 10.338, 13.494], [1.461, 1.271, 8.683], [9.196, 4.045, 5.442], [8.216, 3.434, 11.631], [6.318, 6.297, 9.895], [8.801, 6.724, 13.061], [6.15, 9.936, 8.255], [1.002, 10.329, 8.102], [6.718, 4.02, 11.993], [3.392, 6.002, 7.484], [3.493, 7.612, 7.761], [6.808, 4.878, 13.35], [0.441, 7.893, 5.808], [5.853, 1.203, 6.293], [0.282, 7.858, 7.45], [1.754, 5.787, 7.551], [6.083, 5.442, 6.75], [7.826, 6.82, 10.436], [4.101, 0.156, 9.59], [0.398, 6.431, 8.26], [9.341, 2.633, 6.232], [6.154, 4.878, 10.684], [3.365, 2.687, 10.374], [2.081, 8.043, 5.536], [0.166, 2.857, 7.134], [4.703, 9.292, 6.126], [2.993, 4.088, 9.729], [6.062, 10.117, 6.638], [10.09, 9.16, 5.227], [3.778, 6.691, 12.747], [6.029, 2.026, 8.754], [3.025, 5.245, 12.509], [9.2, 10.286, 6.003], [0.892, 9.534, 9.561], [1.47, 3.834, 9.17], [0.951, 8.17, 10.464], [9.614, 5.577, 7.664], [7.988, 0.987, 12.799], [6.467, 1.115, 12.28], [9.794, 2.728, 9.673], [6.267, 6.156, 8.193], [1.607, 4.97, 13.282], [4.55, 5.86, 6.283], [4.21, 9.273, 12.231], [10.116, 6.56, 5.296], [7.469, 5.895, 5.977], [5.995, 3.833, 6.754], [8.076, 2.392, 7.211], [5.638, 0.53, 9.385], [2.44, 8.147, 11.025], [9.087, 5.544, 6.088], [9.718, 3.548, 11.106], [3.85, 4.76, 8.454], [10.164, 7.906, 11.455], [3.777, 3.924, 13.045], [5.128, 7.328, 10.489], [9.084, 6.566, 11.473], [6.465, 2.39, 7.236], [0.479, 10.181, 12.609], [0.753, 6.763, 9.723], [8.099, 10.296, 15.78], [6.734, 6.865, 17.687], [10.313, 8.379, 17.084], [4.674, 0.53, 20.764], [8.166, 1.791, 22.343], [0.172, 2.365, 14.646], [0.968, 5.792, 18.641], [2.947, 3.623, 17.186], [6.412, 2.942, 22.772], [8.387, 4.745, 16.596], [2.133, 2.965, 13.689], [9.913, 4.377, 21.24], [9.847, 4.521, 19.134], [4.674, 5.779, 20.758], [9.92, 0.501, 22.717], [1.163, 0.535, 20.759], [4.668, 7.039, 22.34], [6.753, 9.426, 15.507], [2.911, 9.992, 19.173], [9.922, 8.192, 22.77], [8.17, 8.507, 20.956], [4.671, 8.506, 20.951], [8.429, 9.552, 17.272], [9.678, 6.937, 18.356], [4.667, 1.792, 22.343], [9.211, 7.527, 15.625], [4.857, 5.867, 18.464], [10.061, 9.841, 19.137], [4.674, 0.817, 18.718], [9.323, 10.117, 14.734], [1.164, 1.792, 22.342], [4.56, 10.18, 17.122], [1.163, 3.259, 20.95], [1.166, 7.042, 22.336], [2.934, 4.969, 19.008], [8.136, 1.319, 16.373], [8.242, 0.705, 18.582], [6.423, 0.501, 22.714], [4.666, 3.253, 20.948], [2.916, 5.75, 22.702], [9.919, 9.629, 21.243], [8.162, 5.785, 20.759], [2.915, 4.372, 21.238], [8.164, 3.258, 20.952], [1.158, 5.782, 20.756], [6.478, 1.677, 18.62], [2.97, 1.997, 18.375], [4.333, 7.624, 17.398], [2.822, 8.889, 16.557], [9.879, 5.184, 11.095], [2.917, 8.189, 22.768], [6.384, 9.684, 19.069], [6.073, 8.774, 17.311], [1.222, 10.108, 17.024], [6.417, 5.75, 22.716], [1.253, 8.169, 15.455], [6.417, 8.191, 22.773], [9.875, 1.109, 13.263], [6.422, 9.625, 21.246], [8.174, 0.534, 20.761], [1.19, 0.605, 18.716], [8.172, 5.542, 18.474], [6.415, 4.376, 21.242], [2.779, 2.745, 15.486], [9.914, 2.943, 22.77], [2.917, 0.5, 22.71], [8.168, 7.039, 22.344], [2.916, 2.941, 22.768], [4.591, 4.681, 16.974], [1.098, 4.422, 17.118], [1.169, 8.509, 20.946], [9.913, 5.751, 22.712], [2.92, 9.625, 21.243], [9.783, 3.047, 16.516], [5.926, 2.624, 12.104], [10.373, 8.316, 13.817], [6.415, 4.719, 19.137], [7.718, 6.06, 14.882], [3.548, 9.546, 14.794], [2.592, 0.769, 10.814], [9.987, 1.797, 18.311], [1.601, 7.507, 17.847], [5.528, 0.486, 13.46]]}, "structure_after_r2SCAN": {"cell_angstrom": [10.5, 10.5, 28.0], "elements": "O O Si O O O O Si Si O O Si O O O Si O O Si Si Si O O Si O O O Si O O Si Si O O O O O Si Si O O O Si Si O O Si O O Si O O O O O O O O O Si O Si Si O O O O Si Si O O Si O Hf O Hf O Hf Hf O O Hf Hf O O O O Hf O O O O O O O Hf O Hf O Hf O Hf O O Hf O O Hf O O O Hf O Hf O O O O O Hf O O O Hf O O O O Hf Hf O Hf Hf Hf O O O Hf O O O O O Hf Eu O Eu O Eu O Eu O O O", "tags": "0111010001010011100100100000110011000100101011101110101000011010111101111122111211212222112221121111121221112222222211111211121212211212222112221111111111", "positions_angstrom": [[2.293, 9.936, 7.203], [6.546, 0.395, 10.764], [4.07, 7.846, 11.532], [2.949, 5.276, 10.857], [10.026, 10.475, 7.408], [0.412, 2.673, 11.869], [7.614, 9.796, 6.099], [3.198, 8.731, 6.608], [0.568, 2.601, 8.676], [3.271, 1.07, 13.047], [9.346, 1.275, 5.311], [4.342, 10.352, 13.444], [1.461, 1.271, 8.683], [9.196, 4.045, 5.442], [8.381, 3.572, 11.765], [6.386, 6.298, 9.88], [8.981, 6.737, 13.011], [6.15, 9.936, 8.255], [1.002, 10.329, 8.102], [6.833, 4.082, 12.042], [3.392, 6.002, 7.484], [3.493, 7.612, 7.761], [6.869, 4.976, 13.376], [0.441, 7.893, 5.808], [5.853, 1.203, 6.293], [0.282, 7.858, 7.45], [1.754, 5.787, 7.551], [6.083, 5.442, 6.75], [7.897, 6.843, 10.398], [4.161, 0.134, 9.63], [0.398, 6.431, 8.26], [9.341, 2.633, 6.232], [6.264, 4.894, 10.703], [3.392, 2.711, 10.425], [2.081, 8.043, 5.536], [0.166, 2.857, 7.134], [4.703, 9.292, 6.126], [3.008, 4.09, 9.738], [6.062, 10.117, 6.638], [10.09, 9.16, 5.227], [3.849, 6.75, 12.72], [6.029, 2.026, 8.754], [3.16, 5.278, 12.481], [9.2, 10.286, 6.003], [0.941, 9.533, 9.53], [1.482, 3.823, 9.187], [1.049, 8.189, 10.421], [9.614, 5.577, 7.664], [8.266, 1.003, 12.656], [6.718, 1.129, 12.205], [9.759, 2.767, 9.629], [6.267, 6.156, 8.193], [1.793, 4.935, 13.31], [4.55, 5.86, 6.283], [4.379, 9.292, 12.183], [10.116, 6.56, 5.296], [7.469, 5.895, 5.977], [5.995, 3.833, 6.754], [8.076, 2.392, 7.211], [5.682, 0.532, 9.39], [2.527, 8.203, 11.022], [9.087, 5.544, 6.088], [9.81, 3.602, 11.055], [3.85, 4.76, 8.454], [10.229, 7.948, 11.361], [4.028, 4.012, 12.973], [5.201, 7.329, 10.454], [9.175, 6.597, 11.41], [6.465, 2.39, 7.236], [0.785, 10.255, 12.374], [0.902, 6.786, 9.68], [8.472, 10.398, 15.597], [7.136, 7.031, 17.408], [10.699, 8.595, 16.945], [5.093, 0.769, 20.533], [8.585, 2.031, 22.112], [0.555, 2.345, 14.462], [1.371, 6.009, 18.442], [3.352, 3.855, 17.024], [6.831, 3.182, 22.54], [8.74, 4.925, 16.455], [2.484, 2.942, 13.658], [10.331, 4.617, 21.009], [10.262, 4.733, 18.914], [5.093, 6.019, 20.527], [10.338, 0.74, 22.486], [1.582, 0.774, 20.528], [5.087, 7.278, 22.109], [7.158, 9.475, 15.312], [3.31, 10.192, 18.91], [10.341, 8.432, 22.538], [8.589, 8.747, 20.725], [5.09, 8.746, 20.72], [8.774, 9.708, 17.117], [10.099, 7.138, 18.203], [5.086, 2.031, 22.112], [9.59, 7.654, 15.542], [5.268, 6.066, 18.276], [10.476, 10.058, 18.919], [5.086, 1.05, 18.498], [9.722, 10.186, 14.594], [1.583, 2.032, 22.11], [5.012, 10.384, 16.938], [1.582, 3.498, 20.719], [1.584, 7.282, 22.105], [3.353, 5.167, 18.815], [8.503, 1.434, 16.16], [8.619, 0.907, 18.362], [6.842, 0.741, 22.483], [5.085, 3.493, 20.717], [3.335, 5.989, 22.471], [10.338, 9.869, 21.012], [8.581, 6.024, 20.528], [3.334, 4.612, 21.006], [8.583, 3.497, 20.721], [1.577, 6.022, 20.525], [6.88, 1.899, 18.4], [3.383, 2.231, 18.218], [4.745, 7.841, 17.357], [3.199, 9.087, 16.566], [9.987, 5.238, 10.972], [3.335, 8.429, 22.537], [6.818, 9.913, 18.878], [6.479, 8.967, 17.146], [1.593, 10.348, 16.842], [6.836, 5.989, 22.485], [1.629, 8.332, 15.418], [6.835, 8.431, 22.542], [10.162, 1.14, 13.095], [6.841, 9.864, 21.014], [8.593, 0.774, 20.53], [1.578, 0.859, 18.501], [8.592, 5.768, 18.282], [6.834, 4.616, 21.011], [3.126, 2.797, 15.442], [10.333, 3.183, 22.538], [3.335, 0.74, 22.479], [8.587, 7.279, 22.113], [3.334, 3.181, 22.537], [4.974, 4.92, 16.758], [1.535, 4.672, 16.903], [1.588, 8.749, 20.715], [10.332, 5.99, 22.481], [3.338, 9.865, 21.012], [10.196, 3.263, 16.29], [6.137, 2.63, 12.106], [10.744, 8.282, 13.721], [6.835, 4.952, 18.935], [7.825, 6.263, 14.87], [3.921, 9.565, 14.763], [2.582, 0.734, 10.853], [10.366, 1.998, 18.115], [2.003, 7.755, 17.773], [5.833, 0.456, 13.396]]}, "run_times": ["melt and quench of 2 cells with the learned potential PET-MAD, 64 runs (154 atoms): 1,886 to 5,614 s each on 4 vCPUs (AMD EPYC, Intel Xeon).", "r²SCAN relaxation in VASP, 127 runs (154 atoms): 874 to 3,984 s each on 16 vCPUs (AMD EPYC, Intel Xeon).", "HSE06 single point in VASP, 4 runs (154 atoms): 1,485 to 1,872 s each on 16 vCPUs (AMD EPYC, Intel Xeon)."]}